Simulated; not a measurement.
{"formula": "Ba4PtO6", "space_group": "R-3c", "property": "spin–orbit splittings at the band edges", "method": {"name": "r²SCAN with spin–orbit coupling", "program": "dft", "known_error": "In our tests on 11 semiconductors with no atom heavier than tellurium, r²SCAN's split-off energies were typically 5% under the measured ones (in Carrier and Wei, arXiv:cond-mat/0403409), while its gaps are usually too narrow, and its spin splittings have had only one test against measurement (Sakano et al., arXiv:1205.3005)."}, "notes": ["The bands, and so the gap, were made self-consistent with spin–orbit coupling, with no atom moved.", "The crystal has an inversion, which with time reversal keeps every level twofold, so no band's spins are split.", "Coordinates of k are in the reciprocal axes of the conventional cell.", "The remaining notes are on the crystal's structure and ground state.", "In our tests on compounds of Rh, Ir, Pd, Pt or Au with oxygen or a halogen, the gap in r²SCAN was typically 30 to 50% narrower than HSE06's, which may itself be too wide."], "values": {"r²SCAN_gap_without_the_coupling_eV": 2.21, "r²SCAN_gap_with_the_coupling_eV": 2.22, "valence_top_at": "Γ", "conduction_bottom_at": "near k = (0.33, 0.29, 0.04)", "valence_spin_splitting_meV": 0, "valence_spin_splitting_coefficient_α_eV_Å": 0, "conduction_spin_splitting_meV": 0, "conduction_spin_splitting_coefficient_α_eV_Å": 0}, "structure": {"cell": {"a": 10.244, "c": 12.706}, "sites": [["Ba", "6a", 0, 0, 0.25], ["Ba", "18e", 0.3689, 0, 0.25], ["Pt", "6b", 0, 0, 0], ["O", "36f", 0.0217, 0.1769, 0.4057]], "relaxed_in": "r²SCAN", "starting_structure": "a measured one from the Crystallography Open Database"}, "ground_state": {"method": "r²SCAN", "program": "dft", "energy_above_hull_meV_per_atom": 0, "magnetic_order": "none"}, "notes_on_the_results": {"notes": ["Without the coupling, the valence edge at Γ has three levels within 294 meV. With it, the second pair of levels there lies 274 meV lower than the first, and the third 441 meV lower. The closest fit to one threefold level has a split-off energy of 223 meV. That doesn't count as a value, since without the coupling another level lies 475 meV lower, and the coupling here may be strong enough to mingle the two.", "Without the coupling, the conduction edge isn't a threefold level that lies clear of the other bands, so it gets no split-off energy."]}, "run_times": {"this_property": ["r²SCAN+SOC single point with band energies (22 atoms, 32 k-points, with a search for the band edges over many further k-points): 18 s on 16 vCPUs (AMD EPYC)."]}}